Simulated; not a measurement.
{"formula": "Ca7ZrN6", "space_group": "Ibam", "property": "effective masses", "method": {"name": "r²SCAN without spin–orbit coupling or phonons, as the bare bands' conductivity masses, averaged over each edge's carriers at 300 K", "program": "The DFT code and BoltzTraP2 26.3.1", "known_error": "In our tests against HSE06 with spin–orbit coupling, r²SCAN's mean masses were 8% off for the electrons of 12 semiconductors and 13% off for the holes of nine, which were mostly too light."}, "notes": ["A carrier's mass is the harmonic mean over directions.", "The distance to the next band is the least at one k-point, among the states within 0.1 eV of the edge.", "Coordinates of k are in the reciprocal axes of the conventional cell.", "The remaining notes are on the crystal's structure and ground state.", "The gap in r²SCAN is typically 20 to 30% too narrow, by our tests."], "structure": {"cell": {"a": 6.361, "b": 11.737, "c": 12.959}, "sites": [["Ca", "4a", 0, 0, 0.25], ["Ca", "8j", 0.2173, 0.0431, 0], ["Ca", "16k", 0.1125, 0.2724, 0.1217], ["Zr", "4b", 0.5, 0, 0.25], ["N", "8j", 0.1218, 0.8433, 0], ["N", "16k", 0.2003, 0.3914, 0.3286]], "relaxed_in": "r²SCAN", "starting_structure": "a calculated one from the Materials Project"}, "values": {"electron_mass_mₑ": 0.46, "electron_masses_by_direction_mₑ": {"along c": 0.43, "along a": 0.44, "along b": 0.5}, "electron_density_of_states_mass_mₑ": 0.44, "effective_density_of_conduction_states_at_300_K_per_cm3": 7.4e+18, "conduction_bottom_at": "Γ", "distance_to_the_next_conduction_band_eV": 1.04, "hole_mass_mₑ": 2.9, "hole_masses_by_direction_mₑ": {"along c": 2.6, "along a": 3.1, "along b": 3.3}, "hole_density_of_states_mass_mₑ": 3.4, "effective_density_of_valence_states_at_300_K_per_cm3": 1.6e+20, "valence_top_at": "near k = (0, 0.86, 0)", "distance_to_the_next_valence_band_eV": 0.0}, "ground_state": {"method": "r²SCAN", "program": "dft", "energy_above_hull_meV_per_atom": 58, "magnetic_order": "none"}, "run_times": {"this_property": ["r²SCAN single point with band energies, 5 runs (28 atoms, 24 k-points): from 7 s (bands at 31 k-points) to 42 s (bands at 320 k-points) on 16 vCPUs (AMD EPYC), summing to 2.6 min.", "r²SCAN single point with band energies (28 atoms, 24 k-points, bands at 1 k-point): 13 s on 4 vCPUs (AMD EPYC).", "BoltzTraP2, band interpolation and Boltzmann transport (28 atoms, 12 bands, 260 irreducible k-points): 6 s on 4 vCPUs (AMD EPYC).", "Together these used 43 vCPU-minutes."]}}